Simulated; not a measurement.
{"formula": "Y3Co", "space_group": "Pnma", "property": "magnetic moments under pressure", "method": {"name": "r²SCAN, from cells of slightly less and more volume with the shape and atoms relaxed, at 0 K", "program": "dft", "known_error": "In our tests of r²SCAN on three strongly magnetic metals, the net moment's fall with pressure was within 12% of the measured one in two of them, but three times too small in YFe₂, and in 29 crystals whose d ln m/d ln V was 1 or more, another meta-GGA found no magnetic order in half, and typically differed by a factor of two in the rest."}, "notes": ["The remaining notes are on the crystal's structure and ground state.", "r²SCAN puts the magnetic metals Cr, Fe and Co too low in energy beside many of their compounds, so one that has been made can seem unstable, most of all where that element is among its competing phases.", "r²SCAN can give a metal moments that are too large, or that the real one lacks, and can choose the wrong order."], "caution": "Some of these results are doubtful; see the notes after them.", "values": {"log_moment_slope_with_log_volume": 5.81, "hydrostatic_bulk_modulus_GPa": 43.6}, "structure": {"cell": {"a": 6.993, "b": 9.518, "c": 6.349}, "sites": [["Y", "4c", 0.0449, 0.25, 0.1394], ["Y", "8d", 0.1746, 0.0687, 0.6781], ["Co", "4c", 0.388, 0.25, 0.9569]], "relaxed_in": "r²SCAN", "starting_structure": "a calculated one from the Materials Project"}, "ground_state": {"method": "r²SCAN", "program": "dft", "energy_above_hull_meV_per_atom": 28, "magnetic_order": "antiferromagnetic"}, "notes_on_the_results": {"notes": ["With 2% less and more volume (steps of 0.02 in ln V), and the shape and atoms relaxed, in the same magnetic order, the pressure changes by +0.90 and −0.84 GPa, which is a bulk modulus of 43.6 GPa. Each 1% of volume changes a by 0.29%, b by 0.45% and c by 0.26%.", "The integral of the spin density's size, which is 0.49 μB per atom, changes by −12.35% when squeezed and by +10.90% when stretched, so d ln m/d ln V is 5.81.", "Its elastic constants didn't settle whether the structure is mechanically stable, and these results are for it with its symmetry kept.", "The remaining notes are on the crystal's structure and ground state.", "Another structure of this formula, one from the Materials Project in space group P2_12_12_1, lies 8 meV per atom below the crystal."]}, "run_times": {"this_property": ["r²SCAN relaxation in a fixed cell, 6 runs (16 atoms, 240 k-points, spin-polarised): from 2.8 min (2 steps) to 4.9 min (4 steps) on 16 vCPUs (AMD EPYC), summing to 23 min."]}}